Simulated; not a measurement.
{"material": "amorphous Mg₀.₈Zn₀.₂O₀.₇₃N₀.₁₈ on GaN", "family": "amorphous insulators on GaN and silicon carbide", "design": {"channel": "GaN", "host": "Mg", "guest": "Zn", "share": 0.2, "nitrogen": 0.2}, "what": "one periodic stack of amorphous Mg₀.₈Zn₀.₂O₀.₇₃N₀.₁₈ and GaN(0001), with two interfaces", "formula": "Ga120Mg63Zn16H18N136O64", "method": "Quenched from the melt with the learned potential PET-MAD, and partly relaxed in r²SCAN with the channel's inner planes held. The barriers use this stack's line-up, HSE06 edges for the channel, and dielectric-dependent PBE0 edges for the vibrating glass. The channel is two mirrored halves, whose backs are capped with hydrogen and face each other across a gap.", "check_against_measurements": {"summary": "Barriers for holes were compared with 18 photoemission values from three groups, mostly of simple oxides on GaN. A change of insulator within one group's values was 0.63 eV off, against 1.03 eV for predicting no change, but among the metal oxides alone it was hardly better than predicting no change. Barriers for electrons failed the same check (1.6 eV off, no better than no change), and oxynitrides, the interface's own dipole and the other properties are unchecked.", "properties": {"barrier for holes": {"bar": "missed, with an error in a change of 0.63 eV, where 0.5 was allowed and predicting no change gives 1.03", "least_change_taken_as_resolved": "0.65 eV"}}, "failed": {"barrier for electrons": "an error in a change of 1.63 eV, against a bar of 0.50 and 1.60 for predicting no change"}}, "caveats": ["The hybrid's gaps of these glasses can miss those of real films by about 2 eV either way. Silica's is 9.9 eV against a measured 8.9 (Afanas'ev and Stesmans, 2000), and MgO's barriers on GaN are 2.3 eV for holes and 0.1 for electrons, against a measured 1.2 and 2.8 (Supardan and colleagues, 2019)."], "why_null": "On GaN, this method put the conduction edge about 3 eV too low for MgO, and 1.5 eV too high for an oxide of Al and Ti, so it gives no barrier for electrons for insulators like those.", "caution": "Some of these results are doubtful; see the notes after them.", "against_photoemission": "This very pair wasn't compared. In the check's MgO on GaN, the insulator's conduction edge over the channel's valence edge is 2.91 eV below one group's measured value, and the barrier for holes is 1.12 eV above one group's measured value. Nitrogen moves the valence edge, and this design may miss by another amount.", "quench_ps": 14.1, "barriers_ev": {"electrons": null, "holes": 0.945}, "r2scan_gap_at_one_k_point_ev": 1.402, "largest_force_left_ev_angstrom": 0.026, "structure_from_learned_potential": {"lattice_angstrom": [[9.567, 5.524, 0.0], [-9.567, 5.524, 0.0], [0.0, 0.0, 48.789]], "sites_fractional": [["Ga", 0.0004, 0.4969, 0.5755], ["Ga", 0.1665, 0.8305, 0.5745], ["Ga", 0.0028, 0.001, 0.5742], ["Ga", 0.162, 0.3303, 0.5755], ["Ga", 0.3355, 0.6686, 0.574], ["Ga", 0.3334, 0.1675, 0.5763], ["Ga", 0.5018, 0.5009, 0.5735], ["Ga", 0.669, 0.8347, 0.5758], ["Ga", 0.5012, 0.0008, 0.5756], ["Ga", 0.6641, 0.3336, 0.576], ["Ga", 0.8357, 0.6688, 0.5741], ["Ga", 0.8316, 0.1676, 0.5754], ["N", 0.1658, 0.664, 0.5616], ["N", 0.3336, 0.001, 0.5625], ["N", 0.169, 0.1684, 0.562], ["N", 0.331, 0.4975, 0.5622], ["N", 0.5033, 0.8356, 0.5617], ["N", 0.4989, 0.3318, 0.5619], ["N", 0.6684, 0.6687, 0.5615], ["N", 0.8347, 0.0017, 0.5623], ["N", 0.6661, 0.1686, 0.5623], ["N", 0.833, 0.4987, 0.5626], ["N", 0.0018, 0.8341, 0.5612], ["N", 0.9986, 0.3312, 0.5618], ["Ga", 0.1663, 0.6661, 0.5218], ["Ga", 0.3336, 0.0004, 0.5223], ["Ga", 0.1675, 0.1672, 0.522], ["Ga", 0.3325, 0.4993, 0.522], ["Ga", 0.5008, 0.834, 0.5219], ["Ga", 0.4999, 0.3325, 0.5219], ["Ga", 0.6671, 0.6675, 0.5217], ["Ga", 0.8333, 0.0003, 0.5222], ["Ga", 0.6666, 0.1671, 0.5222], ["Ga", 0.8332, 0.4994, 0.5223], ["Ga", 0.0004, 0.8335, 0.5216], ["Ga", 0.9999, 0.333, 0.5219], ["N", 0.0, 0.5, 0.5087], ["N", 0.1667, 0.8333, 0.5087], ["N", 0.0, 0.0, 0.5087], ["N", 0.1667, 0.3333, 0.5087], ["N", 0.3333, 0.6667, 0.5087], ["N", 0.3333, 0.1667, 0.5087], ["N", 0.5, 0.5, 0.5087], ["N", 0.6667, 0.8333, 0.5087], ["N", 0.5, 0.0, 0.5087], ["N", 0.6667, 0.3333, 0.5087], ["N", 0.8333, 0.6667, 0.5087], ["N", 0.8333, 0.1667, 0.5087], ["Ga", 0.0, 0.5, 0.4686], ["Ga", 0.1667, 0.8333, 0.4686], ["Ga", 0.0, 0.0, 0.4686], ["Ga", 0.1667, 0.3333, 0.4686], ["Ga", 0.3333, 0.6667, 0.4686], ["Ga", 0.3333, 0.1667, 0.4686], ["Ga", 0.5, 0.5, 0.4686], ["Ga", 0.6667, 0.8333, 0.4686], ["Ga", 0.5, 0.0, 0.4686], ["Ga", 0.6667, 0.3333, 0.4686], ["Ga", 0.8333, 0.6667, 0.4686], ["Ga", 0.8333, 0.1667, 0.4686], ["N", 0.1667, 0.6667, 0.4555], ["N", 0.3333, 1.0, 0.4555], ["N", 0.1667, 0.1667, 0.4555], ["N", 0.3333, 0.5, 0.4555], ["N", 0.5, 0.8333, 0.4555], ["N", 0.5, 0.3333, 0.4555], ["N", 0.6667, 0.6667, 0.4555], ["N", 0.8333, 1.0, 0.4555], ["N", 0.6667, 0.1667, 0.4555], ["N", 0.8333, 0.5, 0.4555], ["N", 0.0, 0.8333, 0.4555], ["N", 1.0, 0.3333, 0.4555], ["Ga", 0.1667, 0.6667, 0.4154], ["Ga", 0.3333, 1.0, 0.4154], ["Ga", 0.1667, 0.1667, 0.4154], ["Ga", 0.3333, 0.5, 0.4154], ["Ga", 0.5, 0.8333, 0.4154], ["Ga", 0.5, 0.3333, 0.4154], ["Ga", 0.6667, 0.6667, 0.4154], ["Ga", 0.8333, 1.0, 0.4154], ["Ga", 0.6667, 0.1667, 0.4154], ["Ga", 0.8333, 0.5, 0.4154], ["Ga", 0.0, 0.8333, 0.4154], ["Ga", 1.0, 0.3333, 0.4154], ["N", 0.0, 0.5, 0.4023], ["N", 0.1667, 0.8333, 0.4023], ["N", 0.0, 0.0, 0.4023], ["N", 0.1667, 0.3333, 0.4023], ["N", 0.3333, 0.6667, 0.4023], ["N", 0.3333, 0.1667, 0.4023], ["N", 0.5, 0.5, 0.4023], ["N", 0.6667, 0.8333, 0.4023], ["N", 0.5, 0.0, 0.4023], ["N", 0.6667, 0.3333, 0.4023], ["N", 0.8333, 0.6667, 0.4023], ["N", 0.8333, 0.1667, 0.4023], ["Ga", 0.0, 0.5, 0.3622], ["Ga", 0.1667, 0.8333, 0.3622], ["Ga", 0.0, 0.0, 0.3622], ["Ga", 0.1667, 0.3333, 0.3622], ["Ga", 0.3333, 0.6667, 0.3622], ["Ga", 0.3333, 0.1667, 0.3622], ["Ga", 0.5, 0.5, 0.3622], ["Ga", 0.6667, 0.8333, 0.3622], ["Ga", 0.5, 0.0, 0.3622], ["Ga", 0.6667, 0.3333, 0.3622], ["Ga", 0.8333, 0.6667, 0.3622], ["Ga", 0.8333, 0.1667, 0.3622], ["N", 0.1667, 0.6667, 0.349], ["N", 0.3333, 1.0, 0.349], ["N", 0.1667, 0.1667, 0.349], ["N", 0.3333, 0.5, 0.349], ["N", 0.5, 0.8333, 0.349], ["N", 0.5, 0.3333, 0.349], ["N", 0.6667, 0.6667, 0.349], ["N", 0.8333, 1.0, 0.349], ["N", 0.6667, 0.1667, 0.349], ["N", 0.8333, 0.5, 0.349], ["N", 0.0, 0.8333, 0.349], ["N", 1.0, 0.3333, 0.349], ["H", 0.3333, 1.0, 0.3281], ["H", 0.1667, 0.1667, 0.3281], ["H", 0.3333, 0.5, 0.3281], ["H", 0.5, 0.8333, 0.3281], ["H", 0.6667, 0.6667, 0.3281], ["H", 0.6667, 0.1667, 0.3281], ["H", 0.8333, 0.5, 0.3281], ["H", 0.0, 0.8333, 0.3281], ["H", 1.0, 0.3333, 0.3281], ["Ga", 0.9983, 0.5002, 0.9994], ["Ga", 0.167, 0.8364, 0.0012], ["Ga", 0.0077, 0.0105, 0.9986], ["Ga", 0.172, 0.3401, 0.0008], ["Ga", 0.339, 0.672, 0.0002], ["Ga", 0.3334, 0.1698, 0.9993], ["Ga", 0.5008, 0.5045, 0.0017], ["Ga", 0.6687, 0.841, 0.0013], ["Ga", 0.4997, 0.0041, 0.9975], ["Ga", 0.6678, 0.3416, 0.996], ["Ga", 0.8331, 0.6704, 0.0001], ["Ga", 0.835, 0.1702, 0.0004], ["N", 0.1671, 0.6693, 0.0119], ["N", 0.3314, 0.002, 0.0126], ["N", 0.1721, 0.1742, 0.0139], ["N", 0.3355, 0.5061, 0.0143], ["N", 0.5011, 0.8393, 0.0137], ["N", 0.5015, 0.3356, 0.0127], ["N", 0.669, 0.6725, 0.0136], ["N", 0.8376, 0.0055, 0.0135], ["N", 0.668, 0.1735, 0.012], ["N", 0.8339, 0.5036, 0.0125], ["N", 0.0017, 0.8368, 0.0127], ["N", 0.002, 0.337, 0.013], ["Ga", 0.1667, 0.6666, 0.053], ["Ga", 0.334, 0.0009, 0.053], ["Ga", 0.1676, 0.1675, 0.0532], ["Ga", 0.3336, 0.5006, 0.0537], ["Ga", 0.5003, 0.8346, 0.0532], ["Ga", 0.5008, 0.333, 0.0526], ["Ga", 0.6671, 0.6676, 0.0535], ["Ga", 0.8343, 0.001, 0.0532], ["Ga", 0.6666, 0.1679, 0.0521], ["Ga", 0.8325, 0.4994, 0.0526], ["Ga", 1.0, 0.834, 0.0531], ["Ga", 0.0001, 0.3335, 0.0531], ["N", 0.0, 0.5, 0.0664], ["N", 0.1667, 0.8333, 0.0664], ["N", 0.0, 0.0, 0.0664], ["N", 0.1667, 0.3333, 0.0664], ["N", 0.3333, 0.6667, 0.0664], ["N", 0.3333, 0.1667, 0.0664], ["N", 0.5, 0.5, 0.0664], ["N", 0.6667, 0.8333, 0.0664], ["N", 0.5, 0.0, 0.0664], ["N", 0.6667, 0.3333, 0.0664], ["N", 0.8333, 0.6667, 0.0664], ["N", 0.8333, 0.1667, 0.0664], ["Ga", 0.0, 0.5, 0.1065], ["Ga", 0.1667, 0.8333, 0.1065], ["Ga", 0.0, 0.0, 0.1065], ["Ga", 0.1667, 0.3333, 0.1065], ["Ga", 0.3333, 0.6667, 0.1065], ["Ga", 0.3333, 0.1667, 0.1065], ["Ga", 0.5, 0.5, 0.1065], ["Ga", 0.6667, 0.8333, 0.1065], ["Ga", 0.5, 0.0, 0.1065], ["Ga", 0.6667, 0.3333, 0.1065], ["Ga", 0.8333, 0.6667, 0.1065], ["Ga", 0.8333, 0.1667, 0.1065], ["N", 0.1667, 0.6667, 0.1196], ["N", 0.3333, 1.0, 0.1196], ["N", 0.1667, 0.1667, 0.1196], ["N", 0.3333, 0.5, 0.1196], ["N", 0.5, 0.8333, 0.1196], ["N", 0.5, 0.3333, 0.1196], ["N", 0.6667, 0.6667, 0.1196], ["N", 0.8333, 1.0, 0.1196], ["N", 0.6667, 0.1667, 0.1196], ["N", 0.8333, 0.5, 0.1196], ["N", 0.0, 0.8333, 0.1196], ["N", 1.0, 0.3333, 0.1196], ["Ga", 0.1667, 0.6667, 0.1597], ["Ga", 0.3333, 1.0, 0.1597], ["Ga", 0.1667, 0.1667, 0.1597], ["Ga", 0.3333, 0.5, 0.1597], ["Ga", 0.5, 0.8333, 0.1597], ["Ga", 0.5, 0.3333, 0.1597], ["Ga", 0.6667, 0.6667, 0.1597], ["Ga", 0.8333, 1.0, 0.1597], ["Ga", 0.6667, 0.1667, 0.1597], ["Ga", 0.8333, 0.5, 0.1597], ["Ga", 0.0, 0.8333, 0.1597], ["Ga", 1.0, 0.3333, 0.1597], ["N", 0.0, 0.5, 0.1728], ["N", 0.1667, 0.8333, 0.1728], ["N", 0.0, 0.0, 0.1728], ["N", 0.1667, 0.3333, 0.1728], ["N", 0.3333, 0.6667, 0.1728], ["N", 0.3333, 0.1667, 0.1728], ["N", 0.5, 0.5, 0.1728], ["N", 0.6667, 0.8333, 0.1728], ["N", 0.5, 0.0, 0.1728], ["N", 0.6667, 0.3333, 0.1728], ["N", 0.8333, 0.6667, 0.1728], ["N", 0.8333, 0.1667, 0.1728], ["Ga", 0.0, 0.5, 0.2129], ["Ga", 0.1667, 0.8333, 0.2129], ["Ga", 0.0, 0.0, 0.2129], ["Ga", 0.1667, 0.3333, 0.2129], ["Ga", 0.3333, 0.6667, 0.2129], ["Ga", 0.3333, 0.1667, 0.2129], ["Ga", 0.5, 0.5, 0.2129], ["Ga", 0.6667, 0.8333, 0.2129], ["Ga", 0.5, 0.0, 0.2129], ["Ga", 0.6667, 0.3333, 0.2129], ["Ga", 0.8333, 0.6667, 0.2129], ["Ga", 0.8333, 0.1667, 0.2129], ["N", 0.1667, 0.6667, 0.2261], ["N", 0.3333, 1.0, 0.2261], ["N", 0.1667, 0.1667, 0.2261], ["N", 0.3333, 0.5, 0.2261], ["N", 0.5, 0.8333, 0.2261], ["N", 0.5, 0.3333, 0.2261], ["N", 0.6667, 0.6667, 0.2261], ["N", 0.8333, 1.0, 0.2261], ["N", 0.6667, 0.1667, 0.2261], ["N", 0.8333, 0.5, 0.2261], ["N", 0.0, 0.8333, 0.2261], ["N", 1.0, 0.3333, 0.2261], ["H", 0.3333, 1.0, 0.247], ["H", 0.1667, 0.1667, 0.247], ["H", 0.3333, 0.5, 0.247], ["H", 0.5, 0.8333, 0.247], ["H", 0.6667, 0.6667, 0.247], ["H", 0.6667, 0.1667, 0.247], ["H", 0.8333, 0.5, 0.247], ["H", 0.0, 0.8333, 0.247], ["H", 1.0, 0.3333, 0.247], ["Mg", 0.4797, 0.0003, 0.6819], ["O", 0.8754, 0.9206, 0.7657], ["Mg", 0.6761, 0.251, 0.7934], ["N", 0.6741, 0.2012, 0.8715], ["N", 0.1541, 0.8205, 0.9386], ["Mg", 0.664, 0.6823, 0.9474], ["Mg", 0.1713, 0.9847, 0.6299], ["O", 0.6646, 0.6385, 0.6619], ["N", 0.5171, 0.8434, 0.6652], ["Mg", 0.4286, 0.3532, 0.7753], ["Mg", 0.6916, 0.0506, 0.8421], ["Mg", 0.9677, 0.0262, 0.8936], ["Mg", 0.1367, 0.0076, 0.8435], ["O", 0.9992, 0.4951, 0.9609], ["Mg", 0.1986, 0.5349, 0.8422], ["O", 0.1972, 0.5328, 0.9159], ["N", 0.6653, 0.1769, 0.6669], ["N", 0.0213, 0.0232, 0.9612], ["Mg", 0.3078, 0.8355, 0.8389], ["O", 0.0078, 0.8456, 0.6592], ["Mg", 0.68, 0.7263, 0.7898], ["Zn", 0.6822, 0.8292, 0.6758], ["O", 0.1497, 0.3207, 0.6145], ["N", 0.0285, 0.379, 0.8636], ["O", 0.8245, 0.092, 0.7236], ["O", 0.8547, 0.5052, 0.6589], ["Mg", 0.1663, 0.8248, 0.6748], ["O", 0.5038, 0.0021, 0.6134], ["Zn", 0.1643, 0.3656, 0.8939], ["Mg", 0.8148, 0.3311, 0.6326], ["Mg", 0.99, 0.845, 0.9465], ["Mg", 0.3398, 0.8322, 0.6311], ["O", 0.6531, 0.334, 0.6149], ["Mg", 0.7261, 0.8996, 0.7369], ["Mg", 0.1358, 0.8756, 0.7303], ["O", 0.0275, 0.8981, 0.8757], ["Mg", 0.5272, 0.8826, 0.7906], ["O", 0.5309, 0.5801, 0.8168], ["O", 0.8272, 0.026, 0.8678], ["Mg", 0.4884, 0.5231, 0.8871], ["Mg", 0.3341, 0.0086, 0.942], ["Zn", 0.3736, 0.5724, 0.7988], ["Mg", 0.001, 0.0942, 0.7412], ["O", 0.694, 0.7222, 0.8652], ["O", 0.2024, 0.7184, 0.8708], ["Mg", 0.6647, 0.9996, 0.6341], ["O", 0.5302, 0.0555, 0.7801], ["N", 0.4679, 0.2653, 0.8087], ["Mg", 0.8389, 0.663, 0.6844], ["O", 0.3453, 0.5008, 0.6522], ["Mg", 0.5026, 0.842, 0.9463], ["Mg", 0.8539, 0.729, 0.8896], ["Mg", 0.8468, 0.0059, 0.9481], ["O", 0.326, 0.9802, 0.6566], ["Mg", 0.9755, 0.9644, 0.6869], ["N", 0.873, 0.5616, 0.9008], ["O", 0.3402, 0.726, 0.8072], ["Zn", 0.8397, 0.7311, 0.7448], ["O", 0.0512, 0.5238, 0.8031], ["Mg", 0.3802, 0.3669, 0.8354], ["O", 0.7674, 0.5024, 0.7111], ["O", 0.503, 0.5123, 0.964], ["O", 0.0416, 0.7172, 0.7044], ["Mg", 0.85, 0.5244, 0.9435], ["O", 0.8245, 0.17, 0.6137], ["O", 0.3463, 0.0445, 0.8975], ["Mg", 0.8312, 0.8788, 0.8401], ["Mg", 0.5323, 0.7354, 0.8419], ["Mg", 0.3323, 0.3481, 0.6281], ["O", 0.8388, 0.1742, 0.9611], ["Mg", 0.4897, 0.155, 0.6344], ["Mg", 0.5036, 0.666, 0.6303], ["O", 0.6761, 0.8343, 0.6139], ["O", 0.5296, 0.6479, 0.9173], ["O", 0.3469, 0.9859, 0.7163], ["O", 0.0121, 0.2011, 0.9141], ["Zn", 0.7901, 0.1213, 0.6841], ["Mg", 0.6773, 0.3576, 0.6814], ["N", 0.4952, 0.0057, 0.9597], ["O", 0.1718, 0.657, 0.6588], ["Zn", 0.4534, 0.0788, 0.7481], ["Zn", 0.1999, 0.4751, 0.717], ["Mg", 0.8743, 0.5552, 0.7924], ["O", 0.7626, 0.4287, 0.8229], ["O", 0.1232, 0.0508, 0.717], ["Mg", 0.1709, 0.6509, 0.9452], ["O", 0.3305, 0.172, 0.6154], ["N", 0.0073, 0.7303, 0.7632], ["Mg", 0.8531, 0.8429, 0.6315], ["N", 0.5383, 0.3942, 0.8671], ["Mg", 0.471, 0.4879, 0.68], ["Mg", 0.4914, 0.3472, 0.9478], ["Mg", 0.3501, 0.5158, 0.9422], ["Mg", 0.951, 0.5638, 0.7343], ["O", 0.2166, 0.3932, 0.8191], ["O", 0.8031, 0.1873, 0.8128], ["N", 0.1978, 0.9039, 0.8146], ["O", 0.5065, 0.5018, 0.6113], ["O", 0.0137, 0.0015, 0.6121], ["N", 0.0208, 0.438, 0.7193], ["Mg", 0.1621, 0.7245, 0.791], ["Mg", 0.7017, 0.3873, 0.8878], ["N", 0.8587, 0.0149, 0.6616], ["Mg", 0.5049, 0.0177, 0.8851], ["Mg", 0.3464, 0.6922, 0.8929], ["O", 0.8455, 0.6754, 0.6122], ["Mg", 0.0725, 0.2261, 0.8397], ["O", 0.6847, 0.8884, 0.8147], ["Mg", 0.0153, 0.5386, 0.6841], ["O", 0.7899, 0.3836, 0.7629], ["Mg", 0.6681, 0.1761, 0.9513], ["Zn", 0.678, 0.5201, 0.6285], ["Zn", 0.9073, 0.3762, 0.8308], ["O", 0.8321, 0.861, 0.9168], ["Mg", 0.9987, 0.8709, 0.7937], ["Mg", 0.3587, 0.2239, 0.8865], ["O", 0.0006, 0.486, 0.6137], ["Mg", 0.1791, 0.1962, 0.945], ["O", 0.6705, 0.8488, 0.9631], ["Zn", 0.581, 0.2747, 0.8428], ["O", 0.511, 0.8711, 0.9061], ["Mg", 0.1671, 0.8548, 0.896], ["O", 0.344, 0.6748, 0.6116], ["O", 0.4675, 0.3067, 0.679], ["O", 0.5702, 0.7861, 0.7618], ["Zn", 0.354, 0.0744, 0.8049], ["O", 0.3746, 0.5829, 0.864], ["Zn", 0.9751, 0.1428, 0.63], ["Mg", 0.4791, 0.6011, 0.7445], ["Zn", 0.0209, 0.5404, 0.8855], ["O", 0.6429, 0.576, 0.7594], ["Mg", 0.0137, 0.3333, 0.9457], ["Zn", 0.3423, 0.1758, 0.7071], ["Zn", 0.3766, 0.671, 0.6805], ["O", 0.4983, 0.9073, 0.8502], ["O", 0.8301, 0.6757, 0.9617], ["O", 0.3427, 0.673, 0.9623], ["Zn", 0.8577, 0.2216, 0.8804], ["O", 0.1837, 0.3571, 0.9629], ["O", 0.9927, 0.2203, 0.7682], ["O", 0.4594, 0.261, 0.7429], ["O", 0.2169, 0.202, 0.8589], ["Mg", 0.8708, 0.0649, 0.7943], ["Mg", 0.6546, 0.4196, 0.7422], ["Mg", 0.8843, 0.2762, 0.7427], ["O", 0.334, 0.1734, 0.9606], ["Mg", 0.66, 0.8279, 0.8967], ["Mg", 0.1243, 0.3948, 0.7839], ["O", 0.3337, 0.3432, 0.9146], ["O", 0.1649, 0.82, 0.6123], ["O", 0.8311, 0.7198, 0.8132], ["O", 0.8081, 0.8122, 0.71], ["Mg", 0.6835, 0.5619, 0.837], ["N", 0.3859, 0.5563, 0.7089], ["Mg", 0.9979, 0.6511, 0.63], ["N", 0.672, 0.3543, 0.9563], ["O", 0.9981, 0.0333, 0.8202], ["O", 0.3241, 0.4548, 0.7674], ["Mg", 0.1882, 0.514, 0.6309]]}, "structure_after_r2scan": {"lattice_angstrom": [[9.567, 5.524, 0.0], [-9.567, 5.524, 0.0], [0.0, 0.0, 48.789]], "sites_fractional": [["Ga", 0.0, 0.4947, 0.5757], ["Ga", 0.1662, 0.8276, 0.5746], ["Ga", 0.0027, 0.9982, 0.5743], ["Ga", 0.1612, 0.3275, 0.5754], ["Ga", 0.335, 0.6658, 0.574], ["Ga", 0.3332, 0.1646, 0.5762], ["Ga", 0.5015, 0.4985, 0.5735], ["Ga", 0.6687, 0.8319, 0.5758], ["Ga", 0.5011, 0.9979, 0.5755], ["Ga", 0.6638, 0.3311, 0.5762], ["Ga", 0.8352, 0.6661, 0.5743], ["Ga", 0.8314, 0.165, 0.5756], ["N", 0.1655, 0.6615, 0.5616], ["N", 0.3333, 0.9983, 0.5626], ["N", 0.1687, 0.1659, 0.5621], ["N", 0.3307, 0.495, 0.5621], ["N", 0.503, 0.8329, 0.5618], ["N", 0.4988, 0.3294, 0.562], ["N", 0.6684, 0.6662, 0.5616], ["N", 0.8348, 0.9995, 0.5625], ["N", 0.6661, 0.1665, 0.5624], ["N", 0.8328, 0.4964, 0.5627], ["N", 0.0016, 0.8315, 0.5614], ["N", 0.998, 0.3292, 0.5619], ["Ga", 0.1662, 0.6658, 0.5218], ["Ga", 0.3335, 0.0001, 0.5223], ["Ga", 0.1675, 0.167, 0.522], ["Ga", 0.3325, 0.499, 0.522], ["Ga", 0.5008, 0.8337, 0.522], ["Ga", 0.4999, 0.3322, 0.522], ["Ga", 0.6672, 0.6673, 0.5217], ["Ga", 0.8333, 0.0001, 0.5222], ["Ga", 0.6667, 0.1669, 0.5223], ["Ga", 0.8332, 0.4992, 0.5223], ["Ga", 0.0003, 0.8332, 0.5217], ["Ga", 0.9998, 0.3329, 0.522], ["N", 0.0, 0.5, 0.5087], ["N", 0.1667, 0.8333, 0.5087], ["N", 0.0, 0.0, 0.5087], ["N", 0.1667, 0.3333, 0.5087], ["N", 0.3333, 0.6667, 0.5087], ["N", 0.3333, 0.1667, 0.5087], ["N", 0.5, 0.5, 0.5087], ["N", 0.6667, 0.8333, 0.5087], ["N", 0.5, 0.0, 0.5087], ["N", 0.6667, 0.3333, 0.5087], ["N", 0.8333, 0.6667, 0.5087], ["N", 0.8333, 0.1667, 0.5087], ["Ga", 0.0, 0.5, 0.4686], ["Ga", 0.1667, 0.8333, 0.4686], ["Ga", 0.0, 0.0, 0.4686], ["Ga", 0.1667, 0.3333, 0.4686], ["Ga", 0.3333, 0.6667, 0.4686], ["Ga", 0.3333, 0.1667, 0.4686], ["Ga", 0.5, 0.5, 0.4686], ["Ga", 0.6667, 0.8333, 0.4686], ["Ga", 0.5, 0.0, 0.4686], ["Ga", 0.6667, 0.3333, 0.4686], ["Ga", 0.8333, 0.6667, 0.4686], ["Ga", 0.8333, 0.1667, 0.4686], ["N", 0.1667, 0.6667, 0.4555], ["N", 0.3333, 1.0, 0.4555], ["N", 0.1667, 0.1667, 0.4555], ["N", 0.3333, 0.5, 0.4555], ["N", 0.5, 0.8333, 0.4555], ["N", 0.5, 0.3333, 0.4555], ["N", 0.6667, 0.6667, 0.4555], ["N", 0.8333, 1.0, 0.4555], ["N", 0.6667, 0.1667, 0.4555], ["N", 0.8333, 0.5, 0.4555], ["N", 0.0, 0.8333, 0.4555], ["N", 1.0, 0.3333, 0.4555], ["Ga", 0.1667, 0.6667, 0.4154], ["Ga", 0.3333, 1.0, 0.4154], ["Ga", 0.1667, 0.1667, 0.4154], ["Ga", 0.3333, 0.5, 0.4154], ["Ga", 0.5, 0.8333, 0.4154], ["Ga", 0.5, 0.3333, 0.4154], ["Ga", 0.6667, 0.6667, 0.4154], ["Ga", 0.8333, 1.0, 0.4154], ["Ga", 0.6667, 0.1667, 0.4154], ["Ga", 0.8333, 0.5, 0.4154], ["Ga", 0.0, 0.8333, 0.4154], ["Ga", 1.0, 0.3333, 0.4154], ["N", 0.0, 0.5, 0.4023], ["N", 0.1667, 0.8333, 0.4023], ["N", 0.0, 0.0, 0.4023], ["N", 0.1667, 0.3333, 0.4023], ["N", 0.3333, 0.6667, 0.4023], ["N", 0.3333, 0.1667, 0.4023], ["N", 0.5, 0.5, 0.4023], ["N", 0.6667, 0.8333, 0.4023], ["N", 0.5, 0.0, 0.4023], ["N", 0.6667, 0.3333, 0.4023], ["N", 0.8333, 0.6667, 0.4023], ["N", 0.8333, 0.1667, 0.4023], ["Ga", 0.0, 0.5, 0.3622], ["Ga", 0.1667, 0.8333, 0.3622], ["Ga", 0.0, 0.0, 0.3622], ["Ga", 0.1667, 0.3333, 0.3622], ["Ga", 0.3333, 0.6667, 0.3622], ["Ga", 0.3333, 0.1667, 0.3622], ["Ga", 0.5, 0.5, 0.3622], ["Ga", 0.6667, 0.8333, 0.3622], ["Ga", 0.5, 0.0, 0.3622], ["Ga", 0.6667, 0.3333, 0.3622], ["Ga", 0.8333, 0.6667, 0.3622], ["Ga", 0.8333, 0.1667, 0.3622], ["N", 0.1667, 0.6667, 0.349], ["N", 0.3333, 1.0, 0.349], ["N", 0.1667, 0.1667, 0.349], ["N", 0.3333, 0.5, 0.349], ["N", 0.5, 0.8333, 0.349], ["N", 0.5, 0.3333, 0.349], ["N", 0.6667, 0.6667, 0.349], ["N", 0.8333, 1.0, 0.349], ["N", 0.6667, 0.1667, 0.349], ["N", 0.8333, 0.5, 0.349], ["N", 0.0, 0.8333, 0.349], ["N", 1.0, 0.3333, 0.349], ["H", 0.3333, 1.0, 0.3281], ["H", 0.1667, 0.1667, 0.3281], ["H", 0.3333, 0.5, 0.3281], ["H", 0.5, 0.8333, 0.3281], ["H", 0.6667, 0.6667, 0.3281], ["H", 0.6667, 0.1667, 0.3281], ["H", 0.8333, 0.5, 0.3281], ["H", 0.0, 0.8333, 0.3281], ["H", 1.0, 0.3333, 0.3281], ["Ga", 0.9977, 0.4989, 0.0005], ["Ga", 0.1641, 0.8325, 0.9943], ["Ga", 0.0061, 0.0077, 0.9985], ["Ga", 0.1695, 0.3384, 0.0013], ["Ga", 0.3362, 0.6694, 0.0008], ["Ga", 0.3319, 0.1658, 0.0006], ["Ga", 0.4989, 0.5032, 0.002], ["Ga", 0.6664, 0.838, 0.0018], ["Ga", 0.4963, 0.0015, 0.9983], ["Ga", 0.6686, 0.3393, 0.997], ["Ga", 0.8313, 0.6688, 0.0007], ["Ga", 0.8326, 0.1675, 0.0016], ["N", 0.166, 0.6689, 0.0115], ["N", 0.3266, 0.9965, 0.0122], ["N", 0.1701, 0.1723, 0.0138], ["N", 0.3338, 0.5037, 0.0143], ["N", 0.4996, 0.8368, 0.0138], ["N", 0.5009, 0.3347, 0.0126], ["N", 0.6665, 0.67, 0.0138], ["N", 0.8359, 0.0027, 0.0135], ["N", 0.6661, 0.1712, 0.0125], ["N", 0.8329, 0.5023, 0.0128], ["N", 0.0019, 0.8353, 0.0117], ["N", 0.0002, 0.3347, 0.0135], ["Ga", 0.1666, 0.6683, 0.0523], ["Ga", 0.3317, 0.9983, 0.0523], ["Ga", 0.167, 0.167, 0.0533], ["Ga", 0.3333, 0.5006, 0.0538], ["Ga", 0.4999, 0.8343, 0.0533], ["Ga", 0.5006, 0.3329, 0.0529], ["Ga", 0.6671, 0.6674, 0.0536], ["Ga", 0.8344, 0.0005, 0.0533], ["Ga", 0.6658, 0.1673, 0.0526], ["Ga", 0.8326, 0.4996, 0.0529], ["Ga", 0.0017, 0.8341, 0.0521], ["Ga", 0.0, 0.3335, 0.0535], ["N", 0.0, 0.5, 0.0664], ["N", 0.1667, 0.8333, 0.0664], ["N", 0.0, 0.0, 0.0664], ["N", 0.1667, 0.3333, 0.0664], ["N", 0.3333, 0.6667, 0.0664], ["N", 0.3333, 0.1667, 0.0664], ["N", 0.5, 0.5, 0.0664], ["N", 0.6667, 0.8333, 0.0664], ["N", 0.5, 0.0, 0.0664], ["N", 0.6667, 0.3333, 0.0664], ["N", 0.8333, 0.6667, 0.0664], ["N", 0.8333, 0.1667, 0.0664], ["Ga", 0.0, 0.5, 0.1065], ["Ga", 0.1667, 0.8333, 0.1065], ["Ga", 0.0, 0.0, 0.1065], ["Ga", 0.1667, 0.3333, 0.1065], ["Ga", 0.3333, 0.6667, 0.1065], ["Ga", 0.3333, 0.1667, 0.1065], ["Ga", 0.5, 0.5, 0.1065], ["Ga", 0.6667, 0.8333, 0.1065], ["Ga", 0.5, 0.0, 0.1065], ["Ga", 0.6667, 0.3333, 0.1065], ["Ga", 0.8333, 0.6667, 0.1065], ["Ga", 0.8333, 0.1667, 0.1065], ["N", 0.1667, 0.6667, 0.1196], ["N", 0.3333, 1.0, 0.1196], ["N", 0.1667, 0.1667, 0.1196], ["N", 0.3333, 0.5, 0.1196], ["N", 0.5, 0.8333, 0.1196], ["N", 0.5, 0.3333, 0.1196], ["N", 0.6667, 0.6667, 0.1196], ["N", 0.8333, 1.0, 0.1196], ["N", 0.6667, 0.1667, 0.1196], ["N", 0.8333, 0.5, 0.1196], ["N", 0.0, 0.8333, 0.1196], ["N", 1.0, 0.3333, 0.1196], ["Ga", 0.1667, 0.6667, 0.1597], ["Ga", 0.3333, 1.0, 0.1597], ["Ga", 0.1667, 0.1667, 0.1597], ["Ga", 0.3333, 0.5, 0.1597], ["Ga", 0.5, 0.8333, 0.1597], ["Ga", 0.5, 0.3333, 0.1597], ["Ga", 0.6667, 0.6667, 0.1597], ["Ga", 0.8333, 1.0, 0.1597], ["Ga", 0.6667, 0.1667, 0.1597], ["Ga", 0.8333, 0.5, 0.1597], ["Ga", 0.0, 0.8333, 0.1597], ["Ga", 1.0, 0.3333, 0.1597], ["N", 0.0, 0.5, 0.1728], ["N", 0.1667, 0.8333, 0.1728], ["N", 0.0, 0.0, 0.1728], ["N", 0.1667, 0.3333, 0.1728], ["N", 0.3333, 0.6667, 0.1728], ["N", 0.3333, 0.1667, 0.1728], ["N", 0.5, 0.5, 0.1728], ["N", 0.6667, 0.8333, 0.1728], ["N", 0.5, 0.0, 0.1728], ["N", 0.6667, 0.3333, 0.1728], ["N", 0.8333, 0.6667, 0.1728], ["N", 0.8333, 0.1667, 0.1728], ["Ga", 0.0, 0.5, 0.2129], ["Ga", 0.1667, 0.8333, 0.2129], ["Ga", 0.0, 0.0, 0.2129], ["Ga", 0.1667, 0.3333, 0.2129], ["Ga", 0.3333, 0.6667, 0.2129], ["Ga", 0.3333, 0.1667, 0.2129], ["Ga", 0.5, 0.5, 0.2129], ["Ga", 0.6667, 0.8333, 0.2129], ["Ga", 0.5, 0.0, 0.2129], ["Ga", 0.6667, 0.3333, 0.2129], ["Ga", 0.8333, 0.6667, 0.2129], ["Ga", 0.8333, 0.1667, 0.2129], ["N", 0.1667, 0.6667, 0.2261], ["N", 0.3333, 1.0, 0.2261], ["N", 0.1667, 0.1667, 0.2261], ["N", 0.3333, 0.5, 0.2261], ["N", 0.5, 0.8333, 0.2261], ["N", 0.5, 0.3333, 0.2261], ["N", 0.6667, 0.6667, 0.2261], ["N", 0.8333, 1.0, 0.2261], ["N", 0.6667, 0.1667, 0.2261], ["N", 0.8333, 0.5, 0.2261], ["N", 0.0, 0.8333, 0.2261], ["N", 1.0, 0.3333, 0.2261], ["H", 0.3333, 1.0, 0.247], ["H", 0.1667, 0.1667, 0.247], ["H", 0.3333, 0.5, 0.247], ["H", 0.5, 0.8333, 0.247], ["H", 0.6667, 0.6667, 0.247], ["H", 0.6667, 0.1667, 0.247], ["H", 0.8333, 0.5, 0.247], ["H", 0.0, 0.8333, 0.247], ["H", 1.0, 0.3333, 0.247], ["Mg", 0.4813, 0.9931, 0.6819], ["O", 0.874, 0.9062, 0.7664], ["Mg", 0.6697, 0.2357, 0.7945], ["N", 0.6732, 0.1941, 0.8741], ["N", 0.152, 0.8182, 0.9518], ["Mg", 0.6571, 0.6773, 0.9468], ["Mg", 0.1717, 0.9793, 0.6304], ["O", 0.6627, 0.6297, 0.6623], ["N", 0.5149, 0.8345, 0.6644], ["Mg", 0.4443, 0.356, 0.7766], ["Mg", 0.6877, 0.0427, 0.8444], ["Mg", 0.9532, 0.0123, 0.8958], ["Mg", 0.1262, 0.9892, 0.8448], ["O", 0.9941, 0.4878, 0.9619], ["Mg", 0.1926, 0.5162, 0.8415], ["O", 0.185, 0.529, 0.9161], ["N", 0.6668, 0.1701, 0.6669], ["N", 0.0156, 0.0227, 0.9604], ["Mg", 0.3045, 0.8244, 0.8406], ["O", 0.0087, 0.8372, 0.6596], ["Mg", 0.6774, 0.7134, 0.7904], ["Zn", 0.6791, 0.8198, 0.6755], ["O", 0.1484, 0.3161, 0.6143], ["N", 0.0276, 0.3654, 0.8642], ["O", 0.8231, 0.0788, 0.724], ["O", 0.8546, 0.4996, 0.6594], ["Mg", 0.169, 0.8197, 0.6758], ["O", 0.5035, 0.9971, 0.6133], ["Zn", 0.1527, 0.3542, 0.8957], ["Mg", 0.8154, 0.327, 0.6329], ["Mg", 0.9796, 0.8387, 0.9489], ["Mg", 0.3396, 0.8267, 0.6312], ["O", 0.6533, 0.3301, 0.6151], ["Mg", 0.7261, 0.8853, 0.7369], ["Mg", 0.1352, 0.8654, 0.7311], ["O", 0.023, 0.8901, 0.8785], ["Mg", 0.5248, 0.8698, 0.79], ["O", 0.5288, 0.565, 0.8171], ["O", 0.8095, 0.0001, 0.8695], ["Mg", 0.4957, 0.529, 0.884], ["Mg", 0.3311, 0.0062, 0.9446], ["Zn", 0.3705, 0.5569, 0.7998], ["Mg", 0.9991, 0.0815, 0.7422], ["O", 0.684, 0.7041, 0.866], ["O", 0.2012, 0.72, 0.8738], ["Mg", 0.6643, 0.9935, 0.634], ["O", 0.5305, 0.0418, 0.7794], ["N", 0.4736, 0.2524, 0.8094], ["Mg", 0.8373, 0.6537, 0.6851], ["O", 0.3436, 0.4939, 0.6523], ["Mg", 0.4983, 0.8378, 0.9476], ["Mg", 0.8463, 0.7177, 0.8907], ["Mg", 0.8376, 0.0026, 0.9489], ["O", 0.327, 0.9741, 0.6568], ["Mg", 0.973, 0.9536, 0.6876], ["N", 0.8778, 0.5586, 0.9024], ["O", 0.343, 0.7159, 0.8085], ["Zn", 0.839, 0.7169, 0.7458], ["O", 0.0556, 0.5112, 0.8043], ["Mg", 0.3786, 0.3445, 0.8357], ["O", 0.77, 0.4922, 0.7118], ["O", 0.4976, 0.5068, 0.964], ["O", 0.0425, 0.7083, 0.7051], ["Mg", 0.8487, 0.5207, 0.945], ["O", 0.8243, 0.1653, 0.6139], ["O", 0.3359, 0.0325, 0.9009], ["Mg", 0.8196, 0.8644, 0.8408], ["Mg", 0.5226, 0.7293, 0.8408], ["Mg", 0.331, 0.3434, 0.6277], ["O", 0.8331, 0.1686, 0.9627], ["Mg", 0.4896, 0.1488, 0.6342], ["Mg", 0.5021, 0.661, 0.6304], ["O", 0.6756, 0.8292, 0.6139], ["O", 0.5174, 0.6344, 0.9164], ["O", 0.345, 0.9767, 0.7165], ["O", 0.9742, 0.1892, 0.9135], ["Zn", 0.7911, 0.1126, 0.6845], ["Mg", 0.6771, 0.3497, 0.6819], ["N", 0.4934, 0.0026, 0.9603], ["O", 0.1747, 0.6513, 0.6595], ["Zn", 0.4521, 0.0697, 0.7484], ["Zn", 0.1998, 0.4676, 0.7172], ["Mg", 0.8787, 0.5335, 0.7927], ["O", 0.7638, 0.4197, 0.8239], ["O", 0.1213, 0.0393, 0.7178], ["Mg", 0.1672, 0.6429, 0.9479], ["O", 0.3305, 0.1672, 0.6154], ["N", 0.0061, 0.7145, 0.7644], ["Mg", 0.8532, 0.8388, 0.6317], ["N", 0.5336, 0.3816, 0.8688], ["Mg", 0.4679, 0.4802, 0.6804], ["Mg", 0.4952, 0.3431, 0.9512], ["Mg", 0.3437, 0.5074, 0.9421], ["Mg", 0.9525, 0.5528, 0.7346], ["O", 0.2171, 0.3763, 0.8195], ["O", 0.7957, 0.1735, 0.8143], ["N", 0.1932, 0.891, 0.8158], ["O", 0.5054, 0.4975, 0.6113], ["O", 0.0143, 0.9966, 0.6123], ["N", 0.0178, 0.4237, 0.7188], ["Mg", 0.1623, 0.7134, 0.7924], ["Mg", 0.7003, 0.3801, 0.8907], ["N", 0.8582, 0.0056, 0.6617], ["Mg", 0.4996, 0.0105, 0.8874], ["Mg", 0.3442, 0.6833, 0.8939], ["O", 0.8439, 0.6706, 0.6124], ["Mg", 0.0742, 0.2138, 0.8407], ["O", 0.6773, 0.8752, 0.815], ["Mg", 0.0153, 0.5312, 0.6844], ["O", 0.7891, 0.3687, 0.7637], ["Mg", 0.6658, 0.1711, 0.9524], ["Zn", 0.6762, 0.5153, 0.6289], ["Zn", 0.9012, 0.3598, 0.8332], ["O", 0.8195, 0.8445, 0.918], ["Mg", 0.9936, 0.856, 0.7947], ["Mg", 0.3488, 0.2139, 0.8883], ["O", 0.0005, 0.4836, 0.6139], ["Mg", 0.1805, 0.1939, 0.947], ["O", 0.6652, 0.8423, 0.9635], ["Zn", 0.5829, 0.2643, 0.8449], ["O", 0.5053, 0.8627, 0.9075], ["Mg", 0.1609, 0.8468, 0.897], ["O", 0.3422, 0.6688, 0.6116], ["O", 0.4687, 0.301, 0.6806], ["O", 0.5714, 0.7735, 0.762], ["Zn", 0.3486, 0.063, 0.8064], ["O", 0.3698, 0.5815, 0.8633], ["Zn", 0.974, 0.1365, 0.6301], ["Mg", 0.4765, 0.5887, 0.745], ["Zn", 0.0255, 0.531, 0.8877], ["O", 0.6368, 0.5571, 0.7606], ["Mg", 0.0035, 0.3252, 0.9469], ["Zn", 0.3417, 0.1672, 0.7081], ["Zn", 0.3694, 0.6624, 0.6801], ["O", 0.4944, 0.9022, 0.8518], ["O", 0.8199, 0.6676, 0.9621], ["O", 0.3414, 0.666, 0.9626], ["Zn", 0.8538, 0.2104, 0.8841], ["O", 0.1766, 0.3527, 0.9633], ["O", 0.987, 0.2052, 0.7692], ["O", 0.4595, 0.2505, 0.7438], ["O", 0.2184, 0.1838, 0.858], ["Mg", 0.8638, 0.0514, 0.7957], ["Mg", 0.6555, 0.4057, 0.7425], ["Mg", 0.883, 0.2631, 0.7432], ["O", 0.3334, 0.1722, 0.9617], ["Mg", 0.6542, 0.8222, 0.8964], ["Mg", 0.125, 0.3781, 0.7843], ["O", 0.2973, 0.3221, 0.9142], ["O", 0.1646, 0.8152, 0.6124], ["O", 0.8277, 0.713, 0.8148], ["O", 0.8076, 0.7989, 0.7106], ["Mg", 0.6834, 0.5505, 0.8371], ["N", 0.3863, 0.553, 0.7092], ["Mg", 0.9965, 0.6483, 0.6306], ["N", 0.6732, 0.3499, 0.9569], ["O", 0.9898, 0.0201, 0.8219], ["O", 0.3235, 0.4422, 0.7679], ["Mg", 0.1867, 0.5083, 0.6311]]}, "definitions": "The barrier for holes is the channel's valence edge less the insulator's, and that for electrons is the insulator's conduction edge less the channel's. By our own rule, the glass's valence edge passes over one filled level for every 20 anions, which in oxides usually puts it 0.2 to 0.7 eV under the highest, and with nitrogen can put it further. Its conduction edge passes over up to as many empty levels that are spread over fewer than ten atoms.", "notes_on_the_results": {"known_limit": "Against 12 measured cases on GaN and SiC, ten of this method's conduction edges were within about 0.8 eV, as often high as low. MgO's was about 3 eV too low, and that of an oxide of Al and Ti 1.5 eV too high. So a change in the barrier for electrons between insulators was no better than predicting none. "}, "run_times": ["r²SCAN and HSE06 on the channel's crystal (4 atoms): 11 s on 16 vCPUs (Intel Xeon).", "melt, quench and vibrations of the glass with PET-MAD, 6 runs (143 atoms): 3,394 to 4,141 s each on 4 vCPUs (AMD EPYC).", "r²SCAN relaxation of the glass in the DFT code, 6 runs (143 atoms): 198 to 308 s each on 16 vCPUs (AMD EPYC, Intel Xeon).", "levels of the glass in the DFT code, once with HSE06 and twice with dielectric-dependent PBE0, 6 runs (143 atoms): 400 to 1,102 s each on 16 vCPUs (AMD EPYC, Intel Xeon).", "melt and quench of the insulator on the channel with PET-MAD, 10 runs (327 atoms): 713 to 2,535 s each on 16 vCPUs (AMD EPYC, Intel Xeon).", "r²SCAN relaxation of the stack in the DFT code, 10 runs (417 atoms): 331 to 1,284 s each on 16 vCPUs (AMD EPYC, Intel Xeon)."]}